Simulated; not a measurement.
{"formula": "Ag2Ga4Al", "space_group": "R-3m", "property": "Bader charges", "method": {"name": "r²SCAN, with Bader's analysis of the density", "program": "our DFT code", "known_error": "In our tests on over 100 crystals, our DFT code's and VASP's mean charges of an element differed by 0.01 e in the median, and by about 0.3 e at most, in perchlorates, where our DFT code's match a calculation with all the electrons."}, "notes": ["Sites are numbered by element in the order of the structure's list, and are given only where an element's atoms differ by 0.05 e or more.", "A Bader charge is not an oxidation state: in a salt it's usually smaller, and in an alloy it also counts how the atoms share the space.", "Our own script averages the atoms' charges, and gives any maximum of the density on a bond between two like atoms of a non-metal or metalloid to those atoms.", "Electrons between the atoms, as in an electride, count as an atom's unless the density has a maximum there."], "structure": {"cell": {"a": 3.078, "c": 44.198}, "sites": [["Ag", "6c", 0, 0, 0.239], ["Ga", "6c", 0, 0, 0.1434], ["Ga", "6c", 0, 0, 0.3797], ["Al", "3a", 0, 0, 0]], "relaxed_in": "r²SCAN", "starting_structure": "a calculated one from the Alexandria database"}, "values": {"mean_charges_e": {"Ag": -0.13, "Ga": -0.15, "Al": 0.85}, "charges_of_unlike_sites_e": {"Ga1": 0.06, "Ga2": -0.35}, "mean_basin_volumes_Å3": {"Ag": 18.4, "Ga": 17.8, "Al": 12.8}}, "ground_state": {"method": "r²SCAN", "program": "our DFT code", "energy_above_hull_meV_per_atom": 97, "magnetic_order": "none"}, "run_times": {"this_property": ["Our DFT code, r²SCAN single point with Bader charges (7 atoms, 1,024 k-points): 19 s on 4 vCPUs (AMD EPYC)."]}}